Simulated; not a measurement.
{"material": "amorphous SiO₂/largely crystalline HfO₂ with an oxide layer of 50% Cs and 50% Sc", "family": "dipole layers between amorphous silica and largely crystalline hafnia", "design": {"dopant": "Cs", "codopant": "Sc", "share": 50}, "added_cations_1e14_per_cm2": {"Cs": 3.63, "Sc": 3.63}, "method": "Learned potentials made this structure. NEP89 quenched the two films, and PET-MAD relaxed them, and then, with every mass set to 25 u, melted the middle of the stack at 5000 K, held it at 3200 K for 4.5 ps, cooled it to 1400 K in 9 ps and then to 100 K, and relaxed it. r²SCAN at 500 eV (PAW, Γ point, dipole correction) then relaxed it for up to 12 steps, towards 0.12 eV/Å. Atoms tagged 0 stayed where the potentials put them, and those tagged 2 moved as one body. The undoped stacks' and crystalline oxides' values were calculated beforehand in the DFT code, with the same PAW files. A threshold shift is the vacuum step of a blank, which is the same stack with a layer of HfO₂, less this stack's.", "check_against_measurements": "This method missed its check: for six elements, differences between mean shifts were 0.32 V off, where 0.25 was allowed and predicting no change gives 0.44. That supports a large change's direction, and not its size. The other quantities are unchecked. No measured shift was compared for Cs. Measured with Sc alone, in other stacks: −0.05 V for a whole film of its oxide, with fixed charge taken out (Adachi et al., ECS Transactions 11(4), 157, 2007).", "limits": "There is no silicon channel, gate metal or fixed charge, and the layer was put at the interface by hand. The potentials have no explicit long-range electrostatics. PET-MAD's energies favour large dipoles more than r²SCAN's do, so it probably exaggerates differences between layers. The slab's free faces can set its gap. The melt's height is fixed by an assumed volume for each oxide, which the added thickness mostly repeats.", "note": "This is one small glass. Its step scatters from glass to glass by 0.6 to 1.2 V, depending on the layer, so only the mean of many is a prediction. A state's shares are as the DFT code divides it among the atoms, and another division would give other shares.", "zero_of_the_shifts": "The blank only adds HfO₂ to HfO₂, which should shift nothing, yet its vacuum step lies 0.26 ± 0.05 V from that of the stack with no layer, for an unknown cause. So the zero of these shifts is unsure by about that much, and those from the blank were mostly more negative than the measured ones.", "threshold_shift_of_all_cells_V": {"mean": -1.004, "standard_error": 0.094, "cells": 127, "mean_from_the_stack_with_no_layer": -0.738}, "r2SCAN": {"vacuum_step_hafnia_less_silica_eV": -1.461, "slab_gap_eV": 3.506, "highest_filled_state_shares": {"O": 0.92, "Si": 0.05, "Hf": 0.0, "Sc": 0.0, "Cs": 0.03}, "lowest_empty_state_shares": {"O": 0.39, "Si": 0.0, "Hf": 0.6, "Sc": 0.0, "Cs": 0.0}, "threshold_shift_V": 0.038, "largest_force_left_eV_per_angstrom": 0.1, "dopants": {"Cs": {"effective_coordination_number": 6.89, "oxygen_bond_angstrom": 3.154, "share_of_its_oxygens_on_Si": 0.69, "share_of_its_oxygens_on_Hf": 0.38}, "Sc": {"effective_coordination_number": 4.64, "oxygen_bond_angstrom": 2.065, "share_of_its_oxygens_on_Si": 0.29, "share_of_its_oxygens_on_Hf": 0.71}}, "Si_O_Si_bridges": 44, "oxygens_on_one_Si": 8, "O_O_bonds": 0}, "structure_from_the_learned_potentials": {"cell_angstrom": [10.5, 10.5, 30.0], "elements": "O O Si O O O O O O Si Si O Si Si Si O O O Si O O O Si O O O Si Si O O Si O O O Si O Si O O Si O O O O O Si O Si O Si Si O O Si Si Si O O O O O Si O O O O Si Si O O O O Hf Hf O Hf O O Hf O Hf O O Hf Hf O Hf O Hf O O O O O O Hf O O O O O Hf O Hf O O Hf Hf O O Hf O O O O O O O O O Hf O O O O Hf O O Hf Hf Hf O O Hf O Hf Hf O O O O O Hf O Sc Cs O Cs O O O Cs O O O Sc Cs Sc Sc O", "tags": "1000010001111101010001000001111010010001110111011001110010010001001010101112121211112221212222111111221111212121222121221211221211112222222211221111111111111111", "positions_angstrom": [[5.407, 4.34, 10.434], [2.27, 1.735, 8.652], [4.449, 5.534, 6.454], [8.019, 7.15, 5.462], [8.524, 3.012, 6.686], [1.655, 6.927, 10.888], [5.318, 6.712, 5.714], [0.569, 9.319, 8.902], [6.514, 10.289, 7.952], [2.879, 0.786, 9.823], [2.562, 7.502, 12.039], [5.842, 8.567, 10.039], [0.815, 1.416, 12.13], [0.828, 9.439, 13.895], [6.81, 8.898, 8.77], [10.11, 2.232, 11.307], [5.598, 1.404, 6.089], [8.29, 9.166, 9.404], [6.651, 0.181, 6.354], [6.735, 7.722, 7.66], [9.37, 0.597, 8.106], [6.132, 2.387, 11.994], [8.494, 4.187, 7.799], [1.124, 5.967, 8.577], [9.398, 8.479, 7.153], [2.342, 7.92, 7.431], [1.857, 1.486, 7.064], [9.626, 3.602, 10.504], [4.226, 1.28, 10.591], [1.432, 2.273, 13.348], [6.492, 3.915, 11.564], [7.057, 4.287, 8.499], [3.523, 6.276, 12.587], [2.818, 5.676, 6.36], [5.484, 4.293, 8.844], [5.923, 4.8, 16.661], [4.62, 2.615, 6.587], [8.17, 0.663, 5.917], [8.886, 5.684, 7.383], [5.228, 8.781, 11.514], [10.079, 8.894, 14.795], [6.098, 5.015, 12.717], [1.88, 10.378, 6.832], [5.755, 7.622, 12.569], [8.09, 3.929, 11.167], [0.443, 6.197, 10.034], [4.791, 5.529, 8.05], [4.508, 5.142, 15.97], [4.184, 1.374, 13.429], [1.972, 9.331, 8.066], [1.638, 6.504, 7.111], [0.219, 4.738, 10.859], [1.59, 8.142, 13.202], [5.061, 6.225, 13.14], [9.27, 1.555, 6.782], [6.573, 7.714, 6.04], [9.591, 6.951, 10.027], [0.367, 1.914, 6.505], [4.869, 4.063, 5.855], [5.7, 10.238, 12.082], [4.868, 2.918, 8.188], [9.285, 6.987, 6.5], [3.149, 9.836, 9.058], [4.931, 6.215, 14.738], [9.59, 3.572, 8.827], [6.321, 9.27, 5.567], [4.96, 1.226, 12.042], [9.541, 9.507, 8.409], [1.806, 0.799, 11.02], [3.066, 2.214, 6.267], [3.611, 8.662, 11.558], [0.346, 6.641, 6.109], [5.113, 4.184, 20.498], [8.406, 4.217, 20.319], [10.101, 3.191, 20.715], [3.16, 0.679, 23.001], [4.747, 0.365, 18.676], [8.409, 9.771, 22.522], [5.06, 9.804, 20.31], [6.658, 7.366, 24.535], [3.065, 1.463, 18.78], [8.557, 0.524, 18.871], [1.236, 5.725, 18.719], [6.625, 6.983, 19.352], [10.159, 5.926, 23.012], [3.155, 4.552, 24.486], [8.412, 3.262, 24.108], [3.653, 3.881, 15.36], [4.91, 8.514, 24.106], [10.164, 0.433, 20.894], [1.41, 7.043, 22.72], [4.908, 1.797, 22.715], [4.91, 7.045, 22.717], [3.157, 9.803, 24.469], [7.953, 2.936, 15.853], [8.344, 9.747, 20.356], [0.219, 10.497, 12.787], [8.532, 6.49, 16.129], [10.207, 1.196, 16.77], [10.032, 8.441, 20.419], [10.158, 7.365, 24.535], [3.159, 5.926, 23.012], [3.136, 0.189, 20.779], [1.276, 4.392, 20.324], [8.176, 8.198, 18.501], [8.362, 5.712, 18.833], [6.658, 5.929, 23.009], [8.894, 8.403, 16.46], [10.163, 2.112, 24.529], [5.118, 5.553, 19.05], [8.409, 8.516, 24.107], [3.806, 2.918, 19.886], [8.414, 4.521, 22.529], [1.413, 1.796, 22.71], [1.405, 9.768, 22.522], [6.754, 3.17, 20.388], [6.662, 9.808, 24.478], [4.802, 8.061, 19.07], [4.915, 9.769, 22.523], [10.164, 4.555, 24.486], [1.298, 9.59, 20.469], [3.159, 2.109, 24.535], [6.798, 5.73, 20.932], [6.731, 8.456, 20.652], [4.905, 4.519, 22.53], [4.909, 3.262, 24.11], [7.768, 10.099, 16.223], [6.66, 4.555, 24.48], [3.295, 6.568, 18.904], [8.3, 1.397, 17.048], [10.11, 7.005, 19.066], [10.179, 5.735, 20.788], [8.408, 7.045, 22.718], [10.161, 0.677, 23.002], [6.659, 2.115, 24.531], [1.41, 8.512, 24.107], [6.659, 0.68, 23.003], [3.162, 7.363, 24.538], [10.159, 9.806, 24.477], [8.411, 1.796, 22.715], [2.126, 8.063, 19.594], [3.083, 5.516, 20.741], [1.412, 3.261, 24.108], [1.41, 4.517, 22.527], [10.234, 1.811, 19.263], [4.803, 9.25, 16.037], [0.13, 8.365, 17.468], [8.716, 7.108, 12.54], [6.651, 0.405, 20.898], [1.342, 0.249, 18.81], [1.442, 2.888, 18.986], [1.001, 5.389, 15.429], [1.864, 10.198, 14.88], [3.534, 6.078, 16.934], [8.711, 3.138, 18.406], [7.839, 4.624, 16.882], [8.143, 1.036, 13.557], [2.894, 2.059, 14.756], [1.116, 10.394, 16.776], [2.741, 1.283, 16.748]]}, "structure_after_r2SCAN": {"cell_angstrom": [10.5, 10.5, 30.0], "elements": "O O Si O O O O O O Si Si O Si Si Si O O O Si O O O Si O O O Si Si O O Si O O O Si O Si O O Si O O O O O Si O Si O Si Si O O Si Si Si O O O O O Si O O O O Si Si O O O O Hf Hf O Hf O O Hf O Hf O O Hf Hf O Hf O Hf O O O O O O Hf O O O O O Hf O Hf O O Hf Hf O O Hf O O O O O O O O O Hf O O O O Hf O O Hf Hf Hf O O Hf O Hf Hf O O O O O Hf O Sc Cs O Cs O O O Cs O O O Sc Cs Sc Sc O", "tags": "1000010001111101010001000001111010010001110111011001110010010001001010101112121211112221212222111111221111212121222121221211221211112222222211221111111111111111", "positions_angstrom": [[5.42, 4.352, 10.431], [2.27, 1.735, 8.652], [4.449, 5.534, 6.454], [8.019, 7.15, 5.462], [8.524, 3.012, 6.686], [1.763, 6.909, 10.804], [5.318, 6.712, 5.714], [0.569, 9.319, 8.902], [6.514, 10.289, 7.952], [2.952, 0.803, 9.789], [2.647, 7.491, 11.965], [5.818, 8.539, 9.988], [0.884, 1.454, 12.084], [0.93, 9.434, 13.741], [6.81, 8.898, 8.77], [10.173, 2.239, 11.251], [5.598, 1.404, 6.089], [8.288, 9.168, 9.403], [6.651, 0.181, 6.354], [6.735, 7.722, 7.66], [9.37, 0.597, 8.106], [6.208, 2.389, 11.928], [8.494, 4.187, 7.799], [1.124, 5.967, 8.577], [9.398, 8.479, 7.153], [2.342, 7.92, 7.431], [1.857, 1.486, 7.064], [9.668, 3.61, 10.487], [4.352, 1.27, 10.467], [1.444, 2.315, 13.318], [6.552, 3.917, 11.519], [7.057, 4.287, 8.499], [3.622, 6.271, 12.497], [2.818, 5.676, 6.36], [5.484, 4.293, 8.844], [6.039, 4.72, 16.47], [4.62, 2.615, 6.587], [8.17, 0.663, 5.917], [8.886, 5.684, 7.383], [5.275, 8.799, 11.475], [10.172, 8.934, 14.634], [6.2, 5.035, 12.66], [1.88, 10.378, 6.832], [5.838, 7.646, 12.504], [8.143, 3.941, 11.13], [0.48, 6.21, 10.039], [4.791, 5.529, 8.05], [4.629, 5.116, 15.802], [4.226, 1.365, 13.294], [1.972, 9.331, 8.066], [1.638, 6.504, 7.111], [0.25, 4.755, 10.85], [1.634, 8.081, 13.106], [5.159, 6.242, 13.051], [9.27, 1.555, 6.782], [6.573, 7.714, 6.04], [9.639, 6.982, 10.055], [0.367, 1.914, 6.505], [4.869, 4.063, 5.855], [5.791, 10.25, 12.002], [4.868, 2.918, 8.188], [9.285, 6.987, 6.5], [3.149, 9.836, 9.058], [5.058, 6.25, 14.641], [9.59, 3.572, 8.827], [6.321, 9.27, 5.567], [5.039, 1.232, 11.938], [9.541, 9.507, 8.409], [1.949, 0.893, 11.029], [3.066, 2.214, 6.267], [3.662, 8.702, 11.559], [0.346, 6.641, 6.109], [5.278, 4.176, 20.226], [8.561, 4.212, 20.038], [10.251, 3.191, 20.434], [3.331, 0.652, 22.724], [4.918, 0.363, 18.414], [8.581, 9.744, 22.245], [5.231, 9.796, 20.038], [6.83, 7.339, 24.258], [3.223, 1.439, 18.558], [8.725, 0.513, 18.591], [1.397, 5.701, 18.474], [6.78, 6.984, 19.101], [10.331, 5.9, 22.735], [3.327, 4.526, 24.209], [8.584, 3.235, 23.832], [3.766, 3.888, 15.161], [5.082, 8.487, 23.829], [10.322, 0.425, 20.62], [1.582, 7.016, 22.443], [5.08, 1.77, 22.438], [5.081, 7.018, 22.44], [3.329, 9.776, 24.192], [8.11, 2.944, 15.567], [8.51, 9.736, 20.072], [0.32, 10.492, 12.648], [8.618, 6.523, 15.883], [10.352, 1.184, 16.513], [10.199, 8.432, 20.158], [10.329, 7.338, 24.258], [3.331, 5.899, 22.735], [3.3, 0.184, 20.505], [1.441, 4.371, 20.063], [8.335, 8.214, 18.276], [8.531, 5.716, 18.557], [6.83, 5.902, 22.732], [8.997, 8.417, 16.271], [10.335, 2.085, 24.252], [5.278, 5.565, 18.805], [8.581, 8.49, 23.83], [3.964, 2.919, 19.634], [8.586, 4.494, 22.252], [1.585, 1.77, 22.433], [1.576, 9.742, 22.245], [6.917, 3.166, 20.093], [6.833, 9.782, 24.201], [4.961, 8.062, 18.816], [5.086, 9.743, 22.246], [10.336, 4.528, 24.21], [1.446, 9.58, 20.204], [3.331, 2.082, 24.258], [6.975, 5.714, 20.659], [6.894, 8.441, 20.398], [5.076, 4.492, 22.253], [5.08, 3.235, 23.834], [7.872, 10.103, 15.995], [6.831, 4.529, 24.203], [3.452, 6.567, 18.676], [8.449, 1.416, 16.775], [10.293, 6.985, 18.82], [10.344, 5.726, 20.528], [8.58, 7.019, 22.441], [10.333, 0.651, 22.725], [6.831, 2.088, 24.254], [1.581, 8.486, 23.83], [6.831, 0.653, 22.727], [3.333, 7.336, 24.261], [10.33, 9.78, 24.2], [8.582, 1.77, 22.439], [2.272, 8.062, 19.324], [3.246, 5.51, 20.492], [1.584, 3.234, 23.831], [1.581, 4.49, 22.25], [10.384, 1.8, 18.991], [4.925, 9.306, 15.769], [0.273, 8.367, 17.236], [8.754, 7.084, 12.541], [6.823, 0.391, 20.613], [1.482, 0.241, 18.562], [1.607, 2.859, 18.75], [1.135, 5.426, 15.092], [2.01, 10.164, 14.688], [3.645, 6.047, 16.739], [8.859, 3.135, 18.124], [7.977, 4.612, 16.628], [8.218, 0.873, 13.319], [2.974, 2.068, 14.635], [1.239, 10.352, 16.565], [2.876, 1.255, 16.546]]}, "run_times": ["melt and quench of 2 cells with the learned potential PET-MAD, 64 runs (160 atoms): 2,066 to 4,854 s each on 4 vCPUs (AMD EPYC, Intel Xeon).", "r²SCAN relaxation, 127 runs (160 atoms): 124 to 1,353 s each on 16 vCPUs (AMD EPYC, Intel Xeon).", "HSE06 single point, 4 runs (160 atoms): 469 to 1,361 s each on 16 vCPUs (AMD EPYC, Intel Xeon)."]}